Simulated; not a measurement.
{"formula": "BaPdTe", "space_group": "I4_1md", "property": "self-trapping of a carrier as a small polaron", "of": {"carrier": "electron"}, "method": {"name": "r²SCAN+rVV10 supercell at one k-point, searched from several distortions in PBEsol, with the carrier's self-interaction avoided by taking its energy from an orbital of the distorted, neutral cell and its forces from a run with a twentieth of it", "program": "VASP 6.6.1, with our DFT code for the permittivities", "known_error": "In 34 cases in oxides and halides, of which only three were free holes, it agreed with measurement on whether a carrier traps itself."}, "notes": ["A starting distortion around a single atom was calculated for Ba and Pd, and for no other element.", "The values leave out spin–orbit coupling.", "The remaining notes are on the crystal's structure and ground state.", "Without spin–orbit coupling, a narrow gap in r²SCAN+rVV10 of a compound of Sb, Te, Hg or Tl can be too wide as well as too narrow."], "values": {"trapping_energy_eV": 0.0}, "structure": {"cell": {"a": 4.625, "c": 16.292}, "sites": [["Ba", "4a", 0, 0, 0], ["Pd", "4a", 0, 0, 0.4178], ["Te", "4a", 0, 0, 0.584]], "relaxed_in": "r²SCAN+rVV10", "starting_structure": "a calculated one from the Alexandria database"}, "ground_state": {"method": "r²SCAN+rVV10", "program": "our DFT code", "energy_above_hull_meV_per_atom": 60, "magnetic_order": "none"}, "notes_on_the_results": {"notes": ["The supercell has 54 atoms, and its images lie 12.8 Å apart. In that cell, at one mean-value k-point, away from Γ, VASP relaxed two starting distortions with PBEsol, in which none bound the electron, and then the likeliest of them with r²SCAN+rVV10. In r²SCAN+rVV10, at that k-point, the undistorted cell's lowest empty orbital is 55% on Ba, 38% on Pd and 7% on Te, counting only what lies within spheres about the atoms, which would miss much of it if it is s-like.", "No self-trapped electron was found. From the likeliest starting structure it spread too far to count as localised in both functionals, even when the forces that it exerts on the atoms were artificially increased. So the trapping energy is given as 0. A large polaron, wider than the cell, isn't ruled out.", "The remaining notes are on the crystal's structure and ground state.", "Another structure of this formula, one from Alexandria in space group P6_3/mmc, lies 11 meV per atom below the crystal."]}, "run_times": {"this_property": ["Our DFT code, r²SCAN single point, 2 runs (6 atoms): 8 s (75 k-points) and 12 s (243 k-points) on 4 vCPUs (AMD EPYC).", "Our DFT code, r²SCAN single point with band energies, 2 runs (6 atoms, 147 k-points): 10 s (bands at 9 k-points) and 23 s (bands at 87 k-points) on 4 vCPUs (AMD EPYC).", "Our DFT code, r²SCAN DFPT Γ-point phonons, permittivity and Born charges with their ground state (6 atoms, 243 k-points, further k-points of its own for the field's response): 82 s on 16 vCPUs (AMD EPYC)."]}}